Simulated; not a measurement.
{"formula": "LiTlThSe3", "space_group": "Cmcm", "property": "Bader charges", "method": {"name": "r²SCAN+rVV10, with Bader's analysis of the density", "program": "our DFT code", "known_error": "In our tests on over 100 crystals, our DFT code's and VASP's mean charges of an element differed by 0.01 e in the median, and by about 0.3 e at most, in perchlorates, where our DFT code's match a calculation with all the electrons."}, "notes": ["Sites are numbered by element in the order of the structure's list, and are given only where an element's atoms differ by 0.05 e or more.", "A Bader charge is not an oxidation state: in a salt it's usually smaller, and in an alloy it also counts how the atoms share the space.", "Our own script averages the atoms' charges, and gives any maximum of the density on a bond between two like atoms of a non-metal or metalloid to those atoms.", "The values leave out spin–orbit coupling.", "The remaining notes are on the crystal's structure and ground state.", "The gap in r²SCAN+rVV10 is typically 20 to 30% too narrow, by our tests."], "structure": {"cell": {"a": 4.308, "b": 13.811, "c": 11.199}, "sites": [["Li", "4c", 0, 0.4577, 0.25], ["Tl", "4c", 0, 0.7406, 0.25], ["Th", "4a", 0, 0, 0], ["Se", "4c", 0, 0.0604, 0.25], ["Se", "8f", 0, 0.3661, 0.0555]], "relaxed_in": "r²SCAN+rVV10", "starting_structure": "a calculated one from the Open Quantum Materials Database"}, "values": {"mean_charges_e": {"Li": 0.87, "Tl": 0.61, "Th": 2.23, "Se": -1.24}, "charges_of_unlike_sites_e": {"Se1": -1.29, "Se2": -1.21}, "mean_basin_volumes_Å3": {"Li": 3.6, "Tl": 31.4, "Th": 22.1, "Se": 36.5}}, "ground_state": {"method": "r²SCAN+rVV10", "program": "our DFT code", "energy_above_hull_meV_per_atom": 21, "magnetic_order": "none"}, "run_times": {"this_property": ["Our DFT code, r²SCAN+rVV10 single point with Bader charges (12 atoms, 108 k-points): 51 s on 4 vCPUs (Intel Xeon)."]}}